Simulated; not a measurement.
{"step": "Rh(acac)3* + O* → Rh(CH3C(O)CHC(CH2)O)(acac)2* + OH*", "covered_by": "O*, 8 in the cell, or 5.1 a nm²", "abbreviations": {"acac": "acetylacetonate, C5H7O2"}, "face": "Rh(111)", "about": "Part of a network of reactions for the thermal atomic layer deposition of Rh on itself. The slab was cut from the crystal at rev-vdW-DF2's lattice (a = 3.811 Å), and is 6.6 Å thick, with its lowest 50% of atoms held. In rev-vdW-DF2's tests of this slab with Cl, CO and an adatom, a finer k-mesh than the energies' moved an energy of adsorption by up to 0.01 eV (0.6%), a wider cell (where the site was the same) by 0.04 eV (2.1%), and more held layers by 0.06 eV (3.0%), where the percentages are of those energies' mean size. The clean slab has no moment in rev-vdW-DF2, but r²SCAN+rVV10 has a magnetic state that is 3 meV an atom lower, which isn't used.", "method": "Plane-wave PAW DFT in our DFT code. rev-vdW-DF2 made the structures and vibrations, from starts that learned potentials proposed, and r²SCAN+rVV10, optB88-vdW and RPBE are single points on those structures. optB88-vdW is close kin to rev-vdW-DF2, so their agreement shows little. RPBE has no dispersion, so it binds large fragments too weakly, to the slab and to each other. A star marks what is adsorbed. Energies are electronic, with no zero-point energy unless they say so. PET-MAD ran with D3 dispersion. The slab is Rh100, with its lowest 50 atoms held, in a cell of 1.57 nm² by 27.5 Å, with a dipole correction. Its k-mesh is 2×2 shifted for structures and 3×3 for energies, which are extrapolated from a Gaussian smearing of 0.2 eV. Each energy had a search for lower electronic states. rev-vdW-DF2's also tested for a magnet, and the other methods have spin only where it found one. In a bond or a structure the slab's atoms are marked (s) and the layer's (l), and z is from the slab's highest atom under the layer alone. Atoms count as bonded within 1.22 times the sum of their covalent radii plus 0.1 Å, and hollows of different stacking aren't told apart. Wavenumbers are with the slab held still, so by the reduced mass the stretch of a bond to one of its atoms is too low, by up to about half where that atom is much the lighter. The layer is held still too, so the stretch of a heavy atom's bond to one of its light atoms can be several times too low. The layer's copies are spectators, and whatever the equation names is added to them. Every structure has that same count, which stay whole on the slab but are arranged anew, and its energy is taken against the layer alone, as its own search arranged it, which needn't be the lowest way. What is added can squeeze the spectators into the rest of a small cell, which can cost more than on a wide face at this coverage. Only a metal atom that is added, bare or in a complex, may bond to spectators, and not if one of its ligands is their like. Any other bond to one counts as another species, and so as another step. Whether such a layer would form, or last at a process's temperature, isn't tested here. Each reactant and product is at its lowest found, in a cell of its own with the whole layer. But Rh(acac)3* was sought by landing the free molecule, so a lower form may lie behind a barrier. A path may pass through such a form, and the values still count from the given one.", "the_layer_alone_in_rev-vdW-DF2": {"copies_by_their_bonds": {"O to 3 Rh": 8}}, "search": "The learned potential PET-MAD began 18 scans and 40 guesses with the bonds half made, tried tops in 80 further arrangements of the spectators, and refined the lowest. A further search put DFT's top on the clean face among the spectators. Another search began from a low pose of Rh(acac)3* that DFT had relaxed. DFT tried only the lowest few paths, and a lower one may exist. Moves between sites, of the spectators too, are taken to be faster than the step.", "known_errors": ["Against 15 barriers of small molecules on Ru, Rh, Ir and NiAl, derived from measurements (three are those of functionals that match molecular beams, one of them RPBE), the mean absolute error was 0.41 eV (46% of the mean size) in rev-vdW-DF2, 0.50 (55%) in r²SCAN+rVV10, 0.35 (39%) in optB88-vdW and 0.16 (18%) in RPBE. On average rev-vdW-DF2 put the 7 from the gas 0.56 eV (77%) too low, the 5 splittings on the surface 0.29 eV (31%) too low and the 3 recombinations 0.28 eV (22%) too high. In rev-vdW-DF2, 29 differences between them of over 0.2 eV (0.87 on average) were 58% off, and 86% had the right sign. So rev-vdW-DF2 missed our pass mark (0.2 eV and 25%, with differences under 50% off and 85% right in sign). RPBE met it. Trends between faces are barely tested. No measured case had a halogen, a precursor or a large ligand, or was on Mo or a silicide.", "In all 26 whole reactions that were checked against tabulated enthalpies (of metal halides, carbonyls and RuO₄), all four methods put the way from the gaseous precursor to the film too far uphill, by a mean 1.6 to 1.9 eV a molecule (47% to 57% of the mean size). Their spread doesn't show this error, and how it's shared among the steps is unknown.", "That check is of clean faces. Among spectators only two values were checked, water's binding among O on Ru and CO's barrier to burning among O on Rh (with 0.44 of a layer, against the measured 0.5), and the mean absolute error was 0.18 eV (20% of the mean size) in rev-vdW-DF2, 0.33 (37%) in r²SCAN+rVV10, 0.18 (21%) in optB88-vdW and 0.27 (30%) in RPBE. These are too few for a pass.", "A lower arrangement may exist. A fragment that is no step's reactant has seldom had such a start.", "Of 161 random states and tops on covered faces, a search twice as long from another seed found one lower by over 0.1 eV for 29 (18%), by 1.12 eV at most, and only a higher one for 25. It found one for 1 of the 2 that had none.", "In 14 random cases with no spin in the narrower cells, VASP's r²SCAN+rVV10 gave the saddles' heights over their two ends within 0.008 eV of this program's on average (1.0% of their mean size), and 0.04 eV at worst."], "outcome": "The top is a saddle that was converged on DFT's forces, with a negative curvature along its mode. DFT relaxations from its two sides gave the structures before and after it. Those could stop at 0.05 eV/Å, so either may be a shelf and no true minimum.", "top_above_the_reactants_eV": {"covered": {"rev-vdW-DF2": 1.31, "r²SCAN+rVV10": 1.37, "optB88-vdW": 1.3, "RPBE": 1.18, "range": "0.19 eV, 15% of their mean size (0.07 eV without RPBE)"}, "clean": {"rev-vdW-DF2": 1.03, "r²SCAN+rVV10": 1.04, "optB88-vdW": 1.04, "RPBE": 0.99}}, "rise_of_the_top_from_the_clean_face_eV": {"rev-vdW-DF2": 1.65, "r²SCAN+rVV10": 1.57, "optB88-vdW": 1.58, "RPBE": 2.08, "range": "0.51 eV, 30% of their mean size (0.08 eV without RPBE)", "signs": "agree"}, "rates": {"about": "By transition-state theory, at kT/h over the highest in free energy of the top and the two sides, with no tunnelling, diffusion or count of equivalent paths. Where two fragments meet, a constant is per site, and is to be multiplied by both coverages. The adsorbate's atoms vibrate harmonically on a rigid slab, with imaginary modes and those under 50 cm⁻¹ raised to that, which understates the entropy of what is loosely bound. They leave out the layer's own vibrations and the entropy of its arrangements. The products apart have no energy here, so no rise to them is counted.", "°C": [200, 300, 400], "forward": {"rev-vdW-DF2_zero_point_change_to_the_top_eV": -0.14, "rev-vdW-DF2_prefactor_over_the_top_at_300_°C_per_s": "2.5e+13", "log10_rate_constant_per_s": {"rev-vdW-DF2": [0.9, 3.1, 4.7], "r²SCAN+rVV10": [0.2, 2.6, 4.2], "optB88-vdW": [1.0, 3.2, 4.8], "RPBE": [2.4, 4.3, 5.7], "range": [2.2, 1.7, 1.5], "range_without_RPBE": [0.8, 0.6, 0.6]}}}, "in_rev-vdW-DF2": {"apart": {"Rh(acac)3*": "C to 1 Rh (×5); O to 1 Rh (×3)", "O*": "O to 3 Rh"}, "along_the_path": {"before": {"eV_against_the_top_on_the_structures_mesh": -0.86, "parting_C39–H41_Å": 1.1, "forming_H41–O44_Å": 2.2, "bonded": "C to 1 Rh (×5); O to 1 Rh (×3); O to 3 Rh"}, "top": {"eV_against_the_top_on_the_structures_mesh": 0.0, "parting_C39–H41_Å": 1.3, "forming_H41–O44_Å": 1.3, "bonded": "C to 1 Rh (×4); O to 1 Rh (×3); O to 2 Rh"}, "after": {"eV_against_the_top_on_the_structures_mesh": -0.44, "parting_C39–H41_Å": 1.96, "forming_H41–O44_Å": 0.99, "bonded": "C to 1 Rh (×4); O to 1 Rh (×3); O to 2 Rh"}}, "at_the_top": {"bonds_to_the_slab_Å": {"C8–Rh(s)": [2.2], "C10–Rh(s)": [2.19], "O15–Rh(s)": [2.02], "C34–Rh(s)": [2.2], "O35–Rh(s)": [2.09], "C36–Rh(s)": [2.17], "O43–Rh(s)": [2.24], "O44–Rh(s)": [2.0, 2.0]}, "own_bonds_Å": {"C2–C6": 1.5, "Rh1–O7": 2.01, "C6–O7": 1.27, "C6–C8": 1.46, "C8–C10": 1.49, "C10–C11": 1.52, "Rh1–O15": 2.05, "C10–O15": 1.4, "C16–C20": 1.51, "Rh1–O21": 2.01, "C20–O21": 1.29, "C20–C22": 1.4, "C22–C24": 1.41, "C24–C25": 1.5, "Rh1–O29": 2.0, "C24–O29": 1.28, "C30–C34": 1.51, "Rh1–O35": 2.04, "C34–O35": 1.38, "C34–C36": 1.45, "C36–C38": 1.46, "C38–C39": 1.42, "C39–H41": 1.3, "Rh1–O43": 2.08, "C38–O43": 1.34}, "bader_charge_e": -0.91, "bader_charges_e": {"Rh1": 1.38, "C2": 0.01, "C6": 0.78, "O7": -1.04, "C8": -0.12, "C10": 0.42, "C11": 0.02, "O15": -0.95, "C16": 0.02, "C20": 0.72, "O21": -1.05, "C22": -0.05, "C24": 0.75, "C25": 0.02, "O29": -1.03, "C30": 0.02, "C34": 0.48, "O35": -0.98, "C36": -0.07, "C38": 0.6, "C39": -0.14, "O43": -1.03, "O44": -0.79}, "work_function_eV": {"the_layer_alone": 6.08, "with_it": 4.22}, "wavenumbers_cm-1": "1193i 20 41 49 64 80 83 89 94 98 102 127 147 158 164 171 176 180 188 193 210 226 234 239 250 253 261 266 277 281 292 318 332 361 362 385 396 413 428 430 437 448 455 472 508 540 542 567 581 600 606 632 640 651 661 677 685 696 771 800 816 822 875 895 904 928 940 942 945 963 986 988 993 1003 1004 1012 1013 1016 1020 1061 1094 1157 1178 1189 1217 1241 1248 1256 1287 1307 1331 1338 1342 1346 1347 1348 1381 1392 1397 1400 1409 1413 1416 1418 1421 1422 1426 1450 1460 1466 1506 1538 2830 2901 2923 2936 2937 2951 2955 2980 2990 3005 3011 3014 3031 3041 3048 3055 3056 3057 3076 3115", "to_the_nearest_spectators_Å": ["H5–O(l) 2.55", "H31–O(l) 2.56", "H9–O(l) 2.59"], "structure_Å": "Rh1 0.00 0.00 3.12; C2 2.78 3.13 3.53; H3 3.78 3.34 3.11; H4 2.79 3.22 4.62; H5 2.08 3.88 3.13; C6 2.29 1.76 3.14; O7 1.33 1.32 3.85; C8 2.97 1.02 2.09; H9 4.04 1.29 2.15; C10 2.77 -0.45 1.98; C11 3.52 -1.33 2.97; H12 3.33 -2.39 2.78; H13 4.60 -1.13 2.92; H14 3.17 -1.09 3.99; O15 1.42 -0.81 1.88; C16 -2.65 0.66 6.41; H17 -2.83 0.11 7.34; H18 -3.59 0.73 5.84; H19 -2.34 1.69 6.65; C20 -1.60 0.00 5.55; O21 -1.30 0.68 4.50; C22 -1.08 -1.24 5.92; H23 -1.48 -1.70 6.82; C24 -0.06 -1.96 5.25; C25 0.37 -3.31 5.76; H26 1.47 -3.34 5.83; H27 -0.07 -3.54 6.74; H28 0.07 -4.07 5.03; O29 0.56 -1.58 4.21; C30 -2.17 3.25 2.72; H31 -3.22 3.57 2.76; H32 -1.76 3.17 3.75; H33 -1.57 4.04 2.22; C34 -1.99 1.90 2.08; O35 -0.65 1.57 1.98; C36 -3.03 0.91 2.22; H37 -3.97 1.28 2.63; C38 -2.77 -0.50 2.49; C39 -3.71 -1.34 3.15; H40 -4.62 -0.84 3.51; H41 -4.11 -2.26 2.32; H42 -3.24 -2.04 3.85; O43 -1.57 -1.02 2.21; O44 -4.34 -3.29 1.56; Rh(s) 2.47 1.56 0.02; Rh(s) 3.68 -0.84 0.03; Rh(s) 1.06 -0.82 -0.12; Rh(s) -2.91 1.48 0.13; Rh(s) -0.24 1.51 -0.07; Rh(s) -1.60 -0.85 -0.03; Rh(s) -5.67 -3.09 0.08; Rh(s) -3.03 -3.16 0.04; O(l) 0.99 5.24 1.26; O(l) -4.17 5.40 1.25; O(l) 6.39 0.65 1.26"}}, "notes": ["Some of the clean face's values are from a cell of another width."], "run_times": ["a search for a fragment's layers with the learned potential PET-MAD (133 atoms): 1,316 s on 16 vCPUs (AMD EPYC).", "anneals by molecular dynamics, and relaxations with a learned potential, and not DFT (108 atoms): 112 s on one shared H100.", "relaxations with a learned potential, and not DFT (108 atoms): 1 s on one shared H100.", "rev-vdW-DF2 relaxation of a slab in our DFT code, 4 runs (108 atoms): 73 to 109 s each on 16 vCPUs (AMD EPYC).", "rev-vdW-DF2 single point on a slab in our DFT code, with a search for lower electronic states, 4 runs (108 to 152 atoms): 65 to 1,235 s each on 16 vCPUs (AMD EPYC).", "a search for a fragment's poses with the learned potential PET-MAD (143 atoms): 920 s on 16 vCPUs (AMD EPYC).", "a search for a step's saddles with the learned potential PET-MAD, 4 runs (144 to 152 atoms): 615 to 2,491 s each on 16 vCPUs (AMD EPYC, Intel Xeon).", "a search for a fragment's poses among spectators with the learned potential PET-MAD (151 atoms): 787 s on 16 vCPUs (AMD EPYC).", "rev-vdW-DF2 search for a saddle and its ends in our DFT code, with the learned potential PET-MAD choosing the steps, 3 runs (152 atoms): 905 to 2,660 s each on 16 vCPUs (AMD EPYC).", "r²SCAN+rVV10 single point on a slab in our DFT code, with a search for lower electronic states, 2 runs (108 to 152 atoms): 341 to 1,014 s each on 16 vCPUs (AMD EPYC, Intel Xeon).", "optB88-vdW single point on a slab in our DFT code, with a search for lower electronic states, 2 runs (108 to 152 atoms): 108 to 153 s each on 16 vCPUs (AMD EPYC).", "RPBE single point on a slab in our DFT code, with a search for lower electronic states, 2 runs (108 to 152 atoms): 83 to 158 s each on 16 vCPUs (AMD EPYC, Intel Xeon).", "rev-vdW-DF2 force constants of an adsorbate by finite differences in our DFT code, 8 runs (152 atoms): 1,144 to 2,765 s each on 16 vCPUs (AMD EPYC, Intel Xeon)."]}